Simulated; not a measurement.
{"material": "amorphous SiO₂/largely crystalline HfO₂ with an oxide layer of 50% Sn and 50% Te", "family": "dipole layers between amorphous silica and largely crystalline hafnia", "design": {"dopant": "Sn", "codopant": "Te", "share": 50}, "added_cations_1e14_per_cm2": {"Sn": 3.63, "Te": 3.63}, "method": "Learned potentials made this structure. NEP89 quenched the two films, and PET-MAD relaxed them, and then, with every mass set to 25 u, melted the middle of the stack at 5000 K, held it at 3200 K for 4.5 ps, cooled it to 1400 K in 9 ps and then to 100 K, and relaxed it. r²SCAN at 500 eV (PAW, Γ point, dipole correction) then relaxed it for up to 12 steps, towards 0.12 eV/Å. Atoms tagged 0 stayed where the potentials put them, and those tagged 2 moved as one body. The undoped stacks' and crystalline oxides' values were calculated beforehand in the DFT code, with the same PAW files. A threshold shift is the vacuum step of a blank, which is the same stack with a layer of HfO₂, less this stack's.", "check_against_measurements": "This method missed its check: for six elements, differences between mean shifts were 0.32 V off, where 0.25 was allowed and predicting no change gives 0.44. That supports a large change's direction, and not its size. The other quantities are unchecked. No measured shift was compared for Sn. No measured shift was compared for Te.", "limits": "There is no silicon channel, gate metal or fixed charge, and the layer was put at the interface by hand. The potentials have no explicit long-range electrostatics. PET-MAD's energies favour large dipoles more than r²SCAN's do, so it probably exaggerates differences between layers. The slab's free faces can set its gap. The melt's height is fixed by an assumed volume for each oxide, which the added thickness mostly repeats.", "note": "This is one small glass. Its step scatters from glass to glass by 0.6 to 1.2 V, depending on the layer, so only the mean of many is a prediction. A state's shares are as the DFT code divides it among the atoms, and another division would give other shares.", "zero_of_the_shifts": "The blank only adds HfO₂ to HfO₂, which should shift nothing, yet its vacuum step lies 0.26 ± 0.05 V from that of the stack with no layer, for an unknown cause. So the zero of these shifts is unsure by about that much, and those from the blank were mostly more negative than the measured ones.", "threshold_shift_of_all_cells_V": {"mean": -0.39, "standard_error": 0.078, "cells": 126, "mean_from_the_stack_with_no_layer": -0.134}, "r2SCAN": {"vacuum_step_hafnia_less_silica_eV": -0.71, "slab_gap_eV": 3.542, "highest_filled_state_shares": {"Si": 0.0, "O": 0.84, "Hf": 0.03, "Te": 0.12, "Sn": 0.01}, "lowest_empty_state_shares": {"Si": 0.0, "O": 0.47, "Hf": 0.11, "Te": 0.31, "Sn": 0.11}, "threshold_shift_V": -1.311, "largest_force_left_eV_per_angstrom": 0.095, "dopants": {"Sn": {"effective_coordination_number": 5.58, "oxygen_bond_angstrom": 2.062, "share_of_its_oxygens_on_Si": 0.1, "share_of_its_oxygens_on_Hf": 0.9}, "Te": {"effective_coordination_number": 3.63, "oxygen_bond_angstrom": 1.953, "share_of_its_oxygens_on_Si": 0.21, "share_of_its_oxygens_on_Hf": 0.64}}, "Si_O_Si_bridges": 44, "oxygens_on_one_Si": 8, "O_O_bonds": 0}, "structure_from_the_learned_potentials": {"cell_angstrom": [10.5, 10.5, 30.0], "elements": "Si O O Si O O Si O O O O O O O O O O O Si Si O Si O O O O Si Si O O Si O O Si Si O Si O Si Si O O O O Si Si O O O O O O O Si Si O O O Si Si Si O O Si O O O Si O O O Si O Hf Hf O Hf O O O Hf O O Hf O O O O O O Hf Hf Hf O O O O Hf O Hf Hf O O Hf Hf O O Hf O Hf Hf O Hf O Hf O Hf O O O O O Hf O O Hf O O O Hf O O O O O O O O O O O Hf O Hf Te O O Te Sn O Sn Sn O O O O O Te O O Sn O O O O Te O O", "tags": "110110010111001001101111011001000100010100000111100100100011011010001010111222122112212221121211222211121221122221121111221122121121211221221112111111111111111111111111", "positions_angstrom": [[4.87, 9.394, 11.224], [3.46, 6.61, 10.008], [6.627, 9.704, 5.581], [0.42, 0.695, 11.478], [6.737, 6.384, 12.65], [6.718, 4.893, 7.775], [4.509, 2.993, 8.488], [5.891, 2.883, 9.309], [7.6, 8.615, 7.873], [1.639, 1.199, 12.443], [0.506, 3.37, 13.459], [6.186, 9.124, 10.266], [5.556, 5.339, 5.438], [1.045, 4.351, 6.099], [3.888, 10.014, 10.112], [8.348, 3.036, 8.438], [1.243, 9.675, 5.712], [4.013, 5.923, 12.666], [0.21, 6.234, 11.117], [0.204, 8.68, 6.488], [3.922, 8.243, 11.871], [8.806, 9.642, 13.329], [5.249, 10.315, 12.471], [0.122, 7.458, 10.088], [4.457, 6.346, 7.557], [9.814, 0.062, 12.448], [3.206, 6.819, 11.594], [7.862, 9.688, 6.658], [9.864, 2.401, 6.401], [0.084, 4.816, 10.324], [4.021, 10.445, 8.598], [7.293, 3.114, 5.99], [2.915, 6.08, 5.465], [0.719, 3.335, 10.067], [3.371, 5.82, 8.62], [4.822, 3.277, 6.909], [7.117, 3.914, 9.019], [8.877, 9.464, 9.877], [1.555, 5.878, 6.354], [5.491, 5.43, 13.037], [3.652, 4.265, 9.038], [3.831, 10.454, 5.477], [1.917, 5.953, 7.935], [3.85, 1.557, 8.687], [6.113, 4.17, 6.436], [1.877, 2.803, 12.68], [5.51, 4.982, 14.618], [9.418, 6.383, 12.112], [7.544, 4.345, 10.509], [1.891, 1.73, 6.33], [5.171, 9.845, 7.616], [1.975, 3.388, 11.147], [8.015, 0.734, 7.146], [0.844, 2.901, 6.835], [7.96, 7.057, 11.809], [9.223, 9.119, 5.98], [2.683, 10.059, 7.762], [0.941, 3.118, 8.448], [10.416, 8.982, 9.636], [7.531, 8.608, 9.512], [2.395, 0.167, 6.275], [1.633, 6.491, 11.896], [7.997, 8.578, 12.379], [8.362, 2.306, 6.967], [0.855, 10.033, 10.436], [4.749, 7.971, 5.558], [0.517, 7.113, 6.097], [4.431, 6.442, 5.943], [7.711, 7.128, 10.196], [0.293, 8.938, 8.095], [10.385, 2.02, 10.638], [5.069, 9.499, 6.017], [4.855, 2.239, 19.082], [9.127, 0.339, 19.203], [5.848, 0.322, 14.29], [3.739, 9.078, 22.743], [4.856, 7.33, 23.032], [6.221, 0.327, 24.504], [5.09, 7.312, 20.696], [3.738, 5.583, 22.743], [4.854, 0.328, 23.029], [2.437, 3.709, 20.363], [10.364, 0.345, 20.901], [7.52, 9.072, 24.132], [3.739, 2.08, 22.741], [10.367, 7.207, 20.853], [8.989, 5.576, 22.743], [6.266, 2.072, 22.545], [8.664, 0.322, 24.554], [4.395, 4.008, 16.722], [9.093, 7.31, 19.114], [2.271, 9.077, 24.136], [1.06, 5.451, 20.348], [3.415, 3.83, 24.555], [10.484, 3.832, 21.032], [2.439, 5.532, 18.606], [8.664, 3.821, 24.553], [4.854, 3.831, 23.029], [8.669, 7.324, 24.56], [7.516, 2.072, 24.13], [6.471, 2.236, 20.313], [7.648, 3.985, 20.018], [6.07, 9.591, 15.808], [2.268, 2.079, 24.131], [6.41, 8.419, 17.259], [0.972, 3.829, 24.505], [8.991, 9.072, 22.743], [1.26, 8.956, 20.456], [10.299, 9.022, 19.146], [10.108, 7.324, 23.035], [10.104, 3.824, 23.03], [1.02, 9.067, 22.552], [7.519, 5.573, 24.132], [7.595, 0.333, 20.642], [6.596, 9.079, 20.466], [3.42, 7.331, 24.562], [1.105, 2.167, 20.474], [4.769, 7.195, 17.301], [7.818, 0.222, 13.962], [9.935, 5.368, 18.97], [6.267, 9.07, 22.548], [6.227, 7.324, 24.506], [8.987, 7.06, 15.402], [10.116, 2.21, 19.154], [6.222, 3.827, 24.504], [2.268, 5.579, 24.135], [2.825, 8.926, 18.998], [1.016, 2.072, 22.547], [10.291, 3.237, 16.689], [6.034, 5.421, 16.918], [6.267, 5.574, 22.547], [2.08, 2.266, 18.226], [1.017, 5.573, 22.55], [5.354, 3.88, 21.021], [2.336, 0.419, 20.389], [3.415, 0.33, 24.554], [8.988, 2.071, 22.74], [4.991, 0.208, 20.79], [0.977, 7.323, 24.51], [0.973, 0.329, 24.505], [4.433, 1.265, 15.388], [6.447, 5.607, 20.404], [7.146, 6.478, 18.447], [10.105, 0.323, 23.03], [3.874, 0.168, 19.137], [5.061, 5.214, 18.877], [6.223, 2.357, 13.823], [9.399, 3.47, 14.491], [4.582, 3.133, 14.891], [8.326, 3.945, 12.915], [8.866, 3.638, 18.396], [3.736, 7.066, 19.092], [7.732, 1.844, 18.635], [7.846, 9.115, 18.646], [2.309, 7.142, 20.594], [5.52, 4.086, 12.1], [3.094, 3.214, 13.603], [0.979, 1.73, 16.724], [7.693, 7.36, 20.711], [9.563, 7.395, 17.13], [3.592, 3.783, 18.665], [10.339, 0.416, 17.327], [5.362, 9.271, 18.819], [9.65, 5.262, 14.828], [7.054, 6.961, 15.842], [7.021, 2.951, 11.952], [9.517, 8.696, 14.431], [7.616, 4.235, 16.93]]}, "structure_after_r2SCAN": {"cell_angstrom": [10.5, 10.5, 30.0], "elements": "Si O O Si O O Si O O O O O O O O O O O Si Si O Si O O O O Si Si O O Si O O Si Si O Si O Si Si O O O O Si Si O O O O O O O Si Si O O O Si Si Si O O Si O O O Si O O O Si O Hf Hf O Hf O O O Hf O O Hf O O O O O O Hf Hf Hf O O O O Hf O Hf Hf O O Hf Hf O O Hf O Hf Hf O Hf O Hf O Hf O O O O O Hf O O Hf O O O Hf O O O O O O O O O O O Hf O Hf Te O O Te Sn O Sn Sn O O O O O Te O O Sn O O O O Te O O", "tags": "110110010111001001101111011001000100010100000111100100100011011010001010111222122112212221121211222211121221122221121111221122121121211221221112111111111111111111111111", "positions_angstrom": [[4.951, 9.335, 11.199], [3.462, 6.62, 9.999], [6.627, 9.704, 5.581], [0.624, 0.674, 11.396], [6.822, 6.366, 12.517], [6.718, 4.893, 7.775], [4.509, 2.993, 8.488], [5.892, 2.893, 9.309], [7.6, 8.615, 7.873], [1.986, 1.073, 12.196], [0.679, 2.912, 13.379], [6.235, 8.998, 10.237], [5.556, 5.339, 5.438], [1.045, 4.351, 6.099], [3.968, 9.994, 10.11], [8.348, 3.036, 8.438], [1.243, 9.675, 5.712], [4.164, 5.826, 12.567], [0.319, 6.24, 11.165], [0.204, 8.68, 6.488], [3.995, 8.212, 11.884], [9.095, 9.582, 13.298], [5.456, 10.243, 12.405], [0.21, 7.493, 10.171], [4.457, 6.346, 7.557], [10.06, 0.022, 12.394], [3.298, 6.782, 11.603], [7.862, 9.688, 6.658], [9.864, 2.401, 6.401], [0.199, 4.836, 10.354], [4.021, 10.445, 8.598], [7.293, 3.114, 5.99], [2.915, 6.08, 5.465], [0.814, 3.345, 10.075], [3.371, 5.82, 8.62], [4.822, 3.277, 6.909], [7.117, 3.914, 9.019], [8.928, 9.479, 9.87], [1.555, 5.878, 6.354], [5.65, 5.341, 12.92], [3.652, 4.265, 9.038], [3.831, 10.454, 5.477], [1.917, 5.953, 7.935], [3.85, 1.557, 8.687], [6.113, 4.17, 6.436], [2.09, 2.663, 12.58], [5.766, 4.853, 14.474], [9.527, 6.374, 12.183], [7.628, 4.358, 10.476], [1.891, 1.73, 6.33], [5.171, 9.845, 7.616], [2.108, 3.388, 11.103], [8.015, 0.734, 7.146], [0.844, 2.901, 6.835], [8.084, 7.065, 11.791], [9.223, 9.119, 5.98], [2.683, 10.059, 7.762], [0.941, 3.118, 8.448], [10.466, 8.985, 9.638], [7.609, 8.582, 9.502], [2.395, 0.167, 6.275], [1.731, 6.477, 11.964], [8.15, 8.575, 12.387], [8.362, 2.306, 6.967], [0.971, 10.048, 10.3], [4.749, 7.971, 5.558], [0.517, 7.113, 6.097], [4.431, 6.442, 5.943], [7.898, 7.117, 10.172], [0.293, 8.938, 8.095], [10.51, 2.021, 10.651], [5.069, 9.499, 6.017], [5.469, 1.797, 18.736], [9.767, -0.081, 18.839], [6.151, 0.125, 14.208], [4.404, 8.647, 22.389], [5.522, 6.899, 22.678], [6.887, -0.104, 24.15], [5.743, 6.887, 20.378], [4.403, 5.153, 22.39], [5.519, -0.102, 22.675], [3.08, 3.278, 20.061], [11.04, -0.09, 20.53], [8.185, 8.642, 23.779], [4.404, 1.65, 22.388], [11.024, 6.794, 20.481], [9.655, 5.145, 22.39], [6.931, 1.642, 22.192], [9.329, -0.108, 24.201], [4.98, 3.651, 16.51], [9.735, 6.899, 18.734], [2.937, 8.646, 23.783], [1.692, 5.043, 20.012], [4.08, 3.4, 24.202], [11.132, 3.414, 20.67], [3.076, 5.118, 18.315], [9.329, 3.39, 24.2], [5.519, 3.401, 22.676], [9.334, 6.894, 24.207], [8.182, 1.641, 23.776], [7.094, 1.788, 19.959], [8.278, 3.56, 19.668], [6.35, 9.25, 15.587], [2.934, 1.648, 23.778], [6.991, 8.052, 16.92], [1.638, 3.398, 24.152], [9.656, 8.642, 22.389], [1.896, 8.544, 20.102], [10.941, 8.608, 18.779], [10.773, 6.894, 22.681], [10.769, 3.393, 22.676], [1.685, 8.637, 22.199], [8.184, 5.143, 23.779], [8.268, -0.092, 20.297], [7.259, 8.661, 20.132], [4.086, 6.9, 24.209], [1.73, 1.741, 20.125], [5.388, 6.789, 17.006], [8.153, 0.147, 14.025], [10.551, 4.958, 18.616], [6.933, 8.64, 22.195], [6.892, 6.894, 24.152], [9.57, 6.789, 15.031], [10.716, 1.792, 18.826], [6.888, 3.397, 24.15], [2.934, 5.149, 23.782], [3.463, 8.491, 18.66], [1.681, 1.642, 22.194], [10.838, 2.828, 16.369], [6.62, 5.057, 16.607], [6.932, 5.144, 22.194], [2.667, 1.912, 17.864], [1.682, 5.142, 22.196], [5.996, 3.444, 20.657], [3.007, 0.009, 20.012], [4.08, -0.1, 24.2], [9.654, 1.641, 22.386], [5.651, -0.178, 20.423], [1.643, 6.893, 24.157], [1.638, -0.102, 24.151], [4.691, 1.063, 15.19], [7.109, 5.191, 20.071], [7.78, 6.064, 18.104], [10.77, -0.108, 22.677], [4.512, -0.26, 18.766], [5.701, 4.815, 18.573], [6.528, 2.204, 13.709], [9.632, 3.199, 14.474], [4.872, 2.937, 14.654], [8.55, 3.846, 12.882], [9.48, 3.226, 18.061], [4.373, 6.647, 18.802], [8.336, 1.425, 18.267], [8.471, 8.717, 18.267], [2.964, 6.73, 20.297], [5.706, 3.951, 12.057], [3.279, 3.119, 13.53], [1.606, 1.368, 16.356], [8.355, 6.951, 20.351], [10.175, 7.021, 16.756], [4.235, 3.369, 18.412], [11.011, 0.039, 16.97], [5.983, 8.828, 18.528], [10.186, 4.94, 14.643], [7.66, 6.626, 15.513], [7.274, 2.895, 11.884], [9.921, 8.591, 14.254], [8.235, 3.835, 16.534]]}, "run_times": ["melt and quench of 2 cells with the learned potential PET-MAD, 64 runs (168 atoms): 2,907 to 5,144 s each on 4 vCPUs (AMD EPYC).", "r²SCAN relaxation, 128 runs (168 atoms): 144 to 926 s each on 16 vCPUs (AMD EPYC, Intel Xeon).", "HSE06 single point, 4 runs (168 atoms): 432 to 620 s each on 16 vCPUs (AMD EPYC)."]}